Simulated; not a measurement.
{"formula": "Ca(O2)2", "space_group": "P2/m", "property": "effective masses", "method": {"name": "r²SCAN+rVV10 without spin–orbit coupling or phonons, as the bare bands' conductivity masses, averaged over each edge's carriers at 300 K", "program": "The DFT code and BoltzTraP2 26.3.1", "known_error": "We have no test on magnets or on bands as narrow as its electrons', whose masses depend strongly on the functional, and whose real carriers often hop as small polarons."}, "notes": ["A carrier's mass is the harmonic mean over directions.", "The distance to the next band is the least at one k-point, among the states within 0.1 eV of the edge.", "The moments are held in their order, which a real crystal may have lost at 300 K. Another order, even of nearly the same energy, can halve or double a heavy mass.", "Values are capped at 50 mₑ. A heavier mass is only rough, and the interpolation's noise can make it far too light.", "The remaining notes are on the crystal's structure and ground state.", "Where the moments lie on non-metals, the gap in r²SCAN+rVV10 can be far narrower than a hybrid functional's.", "r²SCAN+rVV10 can choose the wrong magnetic order, or give one to a crystal that really has none."], "caution": "Some of these results are doubtful; see the notes after them.", "values": {"electron_mass_mₑ": 23, "electron_masses_by_direction_mₑ": {"at 8° from the normal to the bc plane": 14, "at 8° from c": 21, "along b": "over 50"}, "electron_density_of_states_mass_mₑ": 24, "effective_density_of_conduction_states_at_300_K_per_cm3": 3e+21, "distance_to_the_next_conduction_band_of_its_spin_eV": 0.01, "hole_mass_mₑ": 1.9, "hole_masses_by_direction_mₑ": {"along b": 0.8, "along a": 3.0, "normal to the ab plane": "over 50"}, "hole_density_of_states_mass_mₑ": 5.0, "effective_density_of_valence_states_at_300_K_per_cm3": 2.8e+20, "distance_to_the_next_valence_band_of_its_spin_eV": 0.0}, "structure": {"cell": {"a": 3.239, "b": 3.191, "c": 6.484, "beta": 97.14}, "sites": [["Ca", "1a", 0, 0, 0], ["O", "2m", 0.1049, 0, 0.4293], ["O", "2n", 0.4713, 0.5, 0.8828]], "relaxed_in": "r²SCAN+rVV10", "starting_structure": "a calculated one from the Alexandria database"}, "ground_state": {"method": "r²SCAN+rVV10", "program": "dft", "energy_above_hull_meV_per_atom": 87, "magnetic_order": "antiferromagnetic"}, "notes_on_the_results": {"notes": ["Electrons: 14.3 mₑ at 8° from the normal to the bc plane, 20.6 at 8° from c and 81 along b, with a harmonic mean of 22.9. Their density-of-states mass, with all bands and valleys, is 24.2 mₑ. At the edge's own wavevector, the next band of its spin lies 0.15 eV higher. Among the states within 0.1 eV of the edge, that vertical distance falls to about 0.01 eV.", "Holes: 0.80 mₑ along b, 3.05 along a and over 540 normal to the ab plane, with a harmonic mean of 1.90. Their density-of-states mass, with all bands and valleys, is 4.97 mₑ. At the edge's own wavevector, the next band of its spin lies 0.07 eV lower. Among the states within 0.1 eV of the edge, that vertical distance falls to zero.", "The gap of these bands, 0.89 eV, is well under HSE06's, 2.35, so their edges may be other states than the real ones, or have other shapes.", "The magnetic cell is twice as large as the crystal's primitive cell. That folds the bands, so the next band can be the same one, brought from another wavevector.", "The remaining notes are on the crystal's structure and ground state.", "The crystal's strongest bonds, judged by their lengths, formed layers before its relaxation, and now form a three-dimensional network."]}, "run_times": {"this_property": ["r²SCAN+rVV10 single point with band energies, 6 runs (10 atoms, 300 k-points, spin-polarised): from 5 s (bands at 2 k-points) to 23 s (bands at 291 k-points) on 16 vCPUs (AMD EPYC), summing to 93 s.", "BoltzTraP2, band interpolation and Boltzmann transport (10 atoms, 8 bands, 635 irreducible k-points): 12 s on 4 vCPUs (Intel Xeon).", "Together these used 26 vCPU-minutes."]}}